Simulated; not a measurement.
{"formula": "Ba2CuTeO6", "space_group": "P-1", "property": "band gap and magnetic moments under pressure", "method": {"name": "r²SCAN, from cells of slightly less and more volume with the shape and atoms relaxed, at 0 K", "program": "dft", "known_error": "In our tests of r²SCAN on nine mostly stiff crystals without moments, the gap's dE/d ln V was on average 1.0 eV from the measured one and its dE/dP 7 meV per GPa, though a soft crystal's error per GPa can be many times that, and those tests say nothing of a magnet's slopes."}, "notes": ["The slopes leave out spin–orbit coupling, which can change them.", "The remaining notes are on the crystal's structure and ground state.", "r²SCAN can choose the wrong magnetic order, or give one to a crystal that really has none."], "caution": "Some of these results are doubtful; see the notes after them.", "structure": {"cell": {"a": 5.722, "b": 5.878, "c": 10.138, "alpha": 74.19, "beta": 88.72, "gamma": 61.06}, "sites": [["Ba", "2i", 0.1278, 0.7388, 0.3772], ["Ba", "2i", 0.2929, 0.4345, 0.8517], ["Cu", "2i", 0.3962, 0.1837, 0.2152], ["Te", "1a", 0, 0, 0], ["Te", "1f", 0.5, 0, 0.5], ["O", "2i", 0.1547, 0.6386, 0.1251], ["O", "2i", 0.1622, 0.0957, 0.1268], ["O", "2i", 0.1665, 0.1998, 0.3757], ["O", "2i", 0.328, 0.8826, 0.9105], ["O", "2i", 0.3709, 0.2756, 0.5931], ["O", "2i", 0.3798, 0.7963, 0.6418]], "relaxed_in": "r²SCAN", "starting_structure": "a calculated one from the Open Quantum Materials Database"}, "values": {"gap_slope_with_pressure_meV_per_GPa": null, "gap_slope_with_log_volume_eV": null, "least_direct_gap_slope_with_log_volume_eV": null, "log_moment_slope_with_log_volume": 0.17, "hydrostatic_bulk_modulus_GPa": 92.1}, "ground_state": {"method": "r²SCAN", "program": "dft", "energy_above_hull_meV_per_atom": 0, "band_gap_eV": 1.19, "band_gap_with_spin_orbit_eV": 1.18, "magnetic_order": "antiferromagnetic"}, "notes_on_the_results": {"notes": ["With 2% less and more volume (steps of 0.02 in ln V), and the shape and atoms relaxed, in the same magnetic order, the pressure changes by +1.99 and −1.69 GPa, which is a bulk modulus of 92.1 GPa. Each 1% of volume changes a by 0.23%, b by 0.41% and c by 0.31%, and the angles too.", "The r²SCAN gap changes by −73 meV when squeezed and by +83 meV when stretched. Those make no single slope. The squeezed side alone gives a dE/d ln V of 3.63 eV and the stretched side 4.17, and neither counts as a result.", "The least direct gap changes by −72 meV when squeezed and by +81 meV when stretched. Those make no single slope. The squeezed side alone gives a dE/d ln V of 3.59 eV and the stretched side 4.07, and neither counts as a result.", "The integral of the spin density's size, which is 0.10 μB per atom, changes by −0.32% when squeezed and by +0.37% when stretched, so d ln m/d ln V is 0.17.", "The remaining notes are on the crystal's structure and ground state.", "The crystal's relaxation began in space group C2/m with 20 atoms in the primitive cell, and didn't keep that symmetry.", "Without a U, the gap in r²SCAN of a compound with moments on an open d shell can be several times too narrow."]}, "run_times": {"this_property": ["r²SCAN relaxation in a fixed cell, 11 runs (40 atoms, 72 k-points, spin-polarised): from 52 s (1 step) to 2.6 min (5 steps) on 16 vCPUs, summing to 20 min.", "r²SCAN single point with band energies, 3 runs (40 atoms, 72 k-points, bands at 38 k-points, spin-polarised): 60 to 77 s each on 16 vCPUs (AMD EPYC), summing to 3.4 min.", "Together these used 6.3 vCPU-hours."]}}